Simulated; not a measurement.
{"formula": "YBi3S6", "space_group": "P2_1/m", "property": "band gap", "method": {"name": "HSE06, without phonons or spin–orbit coupling, but for the values that name the coupling", "program": "dft", "known_error": "In our tests on 56 compounds of Tl, Pb or Bi, HSE06 without spin–orbit coupling missed the measured gap by 0.5 eV on average, and was usually too wide."}, "notes": ["The change that spin–orbit coupling makes to the gap is from HSE06 made self-consistent with it.", "In our tests on 16 gaps under 4 eV, HSE06 with the coupling was 0.2 eV narrower than measured on average, and it can be 1 eV narrower in an ionic crystal.", "Coordinates of k are in the reciprocal axes of the conventional cell."], "values": {"band_gap_eV": 1.79, "gap_type": "indirect", "valence_top_at": "zone-boundary point k = (0, 0, 0.5)", "conduction_bottom_at": "zone-boundary point k = (0.5, 0, 0)", "least_direct_gap_eV": 2.0, "least_direct_gap_at": "zone-boundary point k = (0, 0, 0.5)", "band_gap_with_spin_orbit_eV": 1.21, "least_direct_gap_with_spin_orbit_eV": 1.39}, "structure": {"cell": {"a": 11.54, "b": 3.937, "c": 11.412, "beta": 104.89}, "sites": [["Y", "2e", 0.1848, 0.25, 0.0367], ["Bi", "2e", 0.334, 0.25, 0.4236], ["Bi", "2e", 0.589, 0.25, 0.1548], ["Bi", "2e", 0.9865, 0.25, 0.6936], ["S", "2e", 0.1174, 0.25, 0.4669], ["S", "2e", 0.254, 0.25, 0.8075], ["S", "2e", 0.5951, 0.25, 0.4167], ["S", "2e", 0.6198, 0.25, 0.9331], ["S", "2e", 0.7897, 0.25, 0.7707], ["S", "2e", 0.9598, 0.25, 0.1046]], "relaxed_in": "r²SCAN+rVV10", "starting_structure": "a calculated one from the Alexandria database"}, "ground_state": {"method": "r²SCAN+rVV10", "program": "dft", "energy_above_hull_meV_per_atom": 19, "band_gap_eV": 1.41, "band_gap_with_spin_orbit_eV": 0.88, "magnetic_order": "none"}, "run_times": {"this_property": ["HSE06 single point with band energies (20 atoms, 36 k-points, bands at 5 k-points): 27 s on 32 vCPUs (AMD EPYC).", "HSE06 single point with band energies (20 atoms, 15 k-points, bands at 2 k-points): 26 s on 16 vCPUs (AMD EPYC).", "HSE06+SOC single point with band energies (20 atoms, 15 k-points, bands at 2 k-points): 96 s on 32 vCPUs (AMD EPYC).", "Together these used 73 vCPU-minutes."]}}